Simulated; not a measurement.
{"formula": "Hf3Mn2In", "space_group": "P4/mmm", "property": "Bader charges", "method": {"name": "r²SCAN, with Bader's analysis of the density", "program": "our DFT code", "known_error": "In our tests on over 100 crystals, our DFT code's and VASP's mean charges of an element differed by 0.01 e in the median, and by about 0.3 e at most, in perchlorates, where our DFT code's match a calculation with all the electrons."}, "notes": ["Sites are numbered by element in the order of the structure's list, and are given only where an element's atoms differ by 0.05 e or more.", "A Bader charge is not an oxidation state: in a salt it's usually smaller, and in an alloy it also counts how the atoms share the space.", "Our own script averages the atoms' charges, and gives any maximum of the density on a bond between two like atoms of a non-metal or metalloid to those atoms.", "Electrons between the atoms, as in an electride, count as an atom's unless the density has a maximum there.", "The values leave out spin–orbit coupling."], "values": {"mean_charges_e": {"Hf": 1.1, "Mn": -1.22, "In": -0.85}, "charges_of_unlike_sites_e": {"Hf1": 1.26, "Hf2": 1.02}, "mean_basin_volumes_Å3": {"Hf": 15.4, "Mn": 17.7, "In": 24.3}}, "structure": {"cell": {"a": 3.226, "c": 10.176}, "sites": [["Hf", "1a", 0, 0, 0], ["Hf", "2g", 0, 0, 0.2971], ["Mn", "2h", 0.5, 0.5, 0.1616], ["In", "1d", 0.5, 0.5, 0.5]], "relaxed_in": "r²SCAN", "starting_structure": "a calculated one from the Alexandria database"}, "ground_state": {"method": "r²SCAN", "program": "our DFT code", "energy_above_hull_meV_per_atom": 107, "magnetic_order": "none"}, "run_times": {"this_property": ["Our DFT code, r²SCAN single point with Bader charges (6 atoms, 864 k-points): 26 s on 4 vCPUs (AMD EPYC)."]}}